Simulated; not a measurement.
{"formula": "CsAgUTe3", "space_group": "Cmcm", "property": "effective masses", "method": {"name": "r²SCAN+rVV10 without spin–orbit coupling or phonons, as the bare bands' conductivity masses, averaged over each edge's carriers at 300 K", "program": "The DFT code and BoltzTraP2 26.3.1"}, "notes": ["A carrier's mass is the harmonic mean over directions.", "The distance to the next band is the least at one k-point, among the states within 0.1 eV of the edge.", "The moments are held in their order, which a real crystal may have lost at 300 K. Another order, even of nearly the same energy, can halve or double a heavy mass.", "Values are capped at 50 mₑ. A heavier mass is only rough, and the interpolation's noise can make it far too light.", "In reality an actinide's 5f bands are much changed by spin–orbit coupling and by correlation, which are left out, so the figures for any edge that is made of them are only a rough guide.", "The remaining notes are on the crystal's structure and ground state.", "A partly filled 5f shell has several states in r²SCAN, and a calculation can end in one that is up to 0.1 eV per atom above the lowest, with another gap and another ranking of the magnetic orders.", "The ground state's moments on uranium are the spins alone, without the orbital moments that spin–orbit coupling brings. The real moments on uranium, and their order, may be quite different, or they may vanish.", "With moments on an open 5f shell, the gap in r²SCAN+rVV10 was typically one to two thirds of HSE06's in our tests, both without spin–orbit coupling, which may narrow them.", "With spin–orbit coupling a gap in r²SCAN+rVV10 is usually too narrow, so it needn't be nearer the real one than the gap without.", "r²SCAN+rVV10 can choose the wrong magnetic order, or give one to a crystal that really has none."], "caution": "Some of these results are doubtful; see the notes after them.", "structure": {"cell": {"a": 4.455, "b": 16.588, "c": 11.584}, "sites": [["Cs", "4c", 0, 0.2522, 0.25], ["Ag", "4c", 0, 0.5405, 0.25], ["U", "4a", 0, 0, 0], ["Te", "4c", 0, 0.938, 0.25], ["Te", "8f", 0, 0.3738, 0.5452]], "relaxed_in": "r²SCAN+rVV10", "starting_structure": "a calculated one from the Open Quantum Materials Database"}, "values": {"electron_mass_mₑ": 2.5, "electron_masses_by_direction_mₑ": {"along c": 1.5, "along a": 1.8, "along b": "over 50"}, "electron_density_of_states_mass_mₑ": 4.1, "effective_density_of_conduction_states_at_300_K_per_cm3": 2.1e+20, "distance_to_the_next_conduction_band_of_its_spin_eV": 0.12, "hole_mass_mₑ": 4.3, "hole_masses_by_direction_mₑ": {"along c": 1.8, "along a": 8.4, "along b": 36}, "hole_density_of_states_mass_mₑ": 7.0, "effective_density_of_valence_states_at_300_K_per_cm3": 4.6e+20, "distance_to_the_next_valence_band_of_its_spin_eV": 0.0}, "ground_state": {"method": "r²SCAN+rVV10", "program": "dft", "energy_above_hull_meV_per_atom": 0, "magnetic_order": "antiferromagnetic"}, "notes_on_the_results": {"notes": ["Electrons: 1.51 mₑ along c, 1.83 along a and 150 along b, with a harmonic mean of 2.47. Their density-of-states mass, with all bands and valleys, is 4.07 mₑ. At the edge's own wavevector, the next band of its spin lies 0.28 eV higher. Among the states within 0.1 eV of the edge, that vertical distance falls to about 0.12 eV.", "The gap of these bands, 0.56 eV, is well under HSE06's, 1.53, so their edges may be other states than the real ones, or have other shapes.", "The magnetic cell is twice as large as the crystal's primitive cell. That folds the bands, so the next band can be the same one, brought from another wavevector.", "The remaining notes are on the crystal's structure and ground state.", "The ground state's band edges weren't searched for again with spin–orbit coupling, so its gap with that may be too wide."], "on_the_method": {"known_error": "We have no test on magnets or on bands as narrow as its holes', whose masses depend strongly on the functional, and whose real carriers often hop as small polarons."}}, "run_times": {"this_property": ["r²SCAN+rVV10 single point with band energies, with its SCF unconverged, 7 runs (24 atoms, 48 k-points, spin-polarised): from 7.6 min (bands at 1 k-point) to 12 min (bands at 24 k-points) on 16 vCPUs (AMD EPYC), summing to 64 min.", "r²SCAN+rVV10 single point with band energies, 7 runs (24 atoms, 48 k-points, spin-polarised): from 12 min (bands at 24 k-points) to 19 min (bands at 254 k-points) on 32 vCPUs (AMD EPYC), summing to 1.8 h.", "BoltzTraP2, band interpolation and Boltzmann transport (24 atoms, 20 bands, 463 irreducible k-points): 12 s on 4 vCPUs (AMD EPYC).", "Together these used 73 vCPU-hours."]}}